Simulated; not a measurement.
{"formula": "UFe8Al4", "space_group": "I4/mmm", "property": "electric field gradients and quadrupole couplings", "method": {"name": "r²SCAN", "program": "dft", "known_error": "In our tests on 74 crystals, none a known magnet or with a U, 83 quadrupole couplings lay typically 10% from the measured ones, but small ones can be far off, and in four salts with nearly degenerate d orbitals Fe's Mössbauer splittings were mostly 1.6 to 3 times too large."}, "notes": ["The gradients are for atoms at rest. Vzz is the tensor's principal value of largest size. A coupling is the size of eQVzz/h, for the isotope's tabulated quadrupole moment Q (Stone, IAEA, INDC(NDS)-0833, 2021). A site's number counts its element's sites in the structure's order.", "Spin–orbit coupling is left out, which can move the gradients at and beside U. In our tests it moved some heavy elements' by next to nothing, and Bi's in Bi₂Se₃ by over half.", "The gradients are those of the magnetic state, whose order, uneven filling of the orbitals or slight distortion can give a site a gradient or an asymmetry that the structure's symmetry forbids. Where it makes a site's atoms differ, the largest is given. An NQR line leaves out the hyperfine field of that order, which would split it.", "The remaining notes are on the crystal's structure and ground state.", "r²SCAN puts the magnetic metals Cr, Fe and Co too low in energy beside many of their compounds, so one that has been made can seem unstable, most of all where that element is among its competing phases.", "A partly filled 5f shell has several states in r²SCAN, and a calculation can end in one that is up to 0.1 eV per atom above the lowest, with another gap and another ranking of the magnetic orders. In our tests, r²SCAN's volumes for metals with moments on uranium ran from 4% too small to 7% too large.", "DFT can miss strong correlation in the 5f bands of uranium, so the real states at the Fermi level may be quite different.", "r²SCAN can give a metal moments that are too large, or that the real one lacks, and can choose the wrong order."], "caution": "Some of these results are doubtful; see the notes after them.", "structure": {"cell": {"a": 8.633, "c": 4.843}, "sites": [["U", "2a", 0, 0, 0], ["Fe", "8f", 0.25, 0.25, 0.25], ["Fe", "8j", 0.2798, 0.5, 0], ["Al", "8i", 0.3492, 0, 0]], "relaxed_in": "r²SCAN", "starting_structure": "a calculated one from the Materials Project"}, "values": {"sites": {"U": {"Vzz_1e21_V_per_m2": null}, "Fe1": {"Vzz_1e21_V_per_m2": -7.67, "asymmetry": 0.23}, "Fe2": {"Vzz_1e21_V_per_m2": -6.46, "asymmetry": 0.73}, "Al": {"Vzz_1e21_V_per_m2": 1.32, "asymmetry": 0.63, "Vzz_axis": "along c", "isotope": "27Al", "quadrupole_coupling_size_MHz": 4.68, "highest_NQR_line_MHz": 1.32}}}, "ground_state": {"method": "r²SCAN", "program": "dft", "energy_above_hull_meV_per_atom": 83, "magnetic_order": "ferrimagnetic"}, "notes_on_the_results": {"notes": ["In 10²¹ V/m², Vzz comes out as −9.07 (asymmetry 0.00) at U. That isn't given as a value, since the f shell may be partly filled, and this calculation can't be relied on for which of its orbitals are filled.", "By Löwdin's projections, Al's p orbital along the axis of Vzz holds 0.77 electrons, and the two across it 0.86 each on average. These counts move charge from anions to cations, so they compare only between sites with like neighbours, and to about 0.03 electron. In our tests an imbalance of under 0.2 electron followed the gradient poorly.", "At Fe1 and Fe2, a coarser mesh of k-points may change the gradient by up to a quarter, or by 0.04 × 10²¹ V/m² where it is small.", "The remaining notes are on the crystal's structure and ground state.", "The ground state's moments on uranium are the spins alone, without the orbital moments that spin–orbit coupling brings. The real moments on uranium, and their order, may be quite different, and in many such metals they vanish."]}, "run_times": {"this_property": ["r²SCAN single point with electric field gradients, 2 runs (13 atoms, spin-polarised): 29 s (500 k-points) and 45 s (1,215 k-points) on 16 vCPUs (AMD EPYC).", "r²SCAN single point (13 atoms, 500 k-points, spin-polarised): 28 s on 16 vCPUs (AMD EPYC).", "Together these used 27 vCPU-minutes."]}}